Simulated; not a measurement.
{"material": "amorphous Ti₀.₉Zr₀.₁O₂ on Si", "family": "amorphous insulators on silicon, germanium and other cubic channels", "design": {"channel": "Si", "host": "Ti", "guest": "Zr", "share": 0.1, "nitrogen": 0}, "what": "one cell of amorphous Ti₀.₉Zr₀.₁O₂", "formula": "Ti31Zr3O68", "method": "Quenched from the melt with the learned potential PET-MAD, which also gave the vibrations, and relaxed with its cell in r²SCAN (our DFT code). The gap with vibrations is from one snapshot, so its difference from the gap at rest is noisy. A gap is at Γ. It passes over one filled level for every 20 anions, and up to as many empty ones that are spread over fewer than ten atoms. Our DFT code is version 0.2.0, and VASP is version 6.6.1, in our patched build r10. PET-MAD gives forces in two ways, as the gradient of its energy and by a quicker direct prediction, which needn't agree with it. This cell was quenched with the gradient, and the glasses in the method's own check against measurements with the direct forces. The optical permittivity is from r²SCAN in VASP.", "check_against_measurements": {"summary": "This method failed its check, against internal photoemission from one group on 12 channels and photoemission from seven groups on silicon. Between channels, a change in the insulator's conduction edge over the channel's valence edge was 0.68 eV off (root mean square), where 0.5 was allowed and predicting no change gives 0.70. A change of insulator was 0.69 eV off for electrons, against 0.64, and 0.87 for holes, against 0.92. Without silica, both were about twice as far off as predicting no change. Against internal photoemission, the conduction edges of insulators other than silica lay 0.5 eV too low on silicon, on average, and 0.5 eV too high on germanium. Barriers for holes were 0.7 eV too high on average, and Al₂O₃'s and HfO₂'s on silicon 0.9 to 2.3 eV too high. Nine of the alloy channels weren't compared, SiGe among them. The channel's gap, which the barrier for electrons subtracts, is unchecked, as are the density, the permittivity and the bonds.", "properties": {}}, "caveats": ["By our own rule, a cell is partly crystallised if its cations' strongest Bragg peak is over half a perfect crystal's. Glassy ones have 0.15 to 0.4 of it, and some lie between.", "The hybrid's gaps of these glasses can miss those of real films by about 2 eV either way. Silica's is 9.9 eV against a measured 8.9 (Afanas'ev and Stesmans, 2000)."], "quench_ps": 13.8, "partly_crystallised": false, "density_g_cm3": 3.627, "optical_permittivity_zz": 5.028, "gap_ev": {"r2scan": 3.161, "hse06": 4.333, "dielectric_dependent_pbe0": 4.611, "dielectric_dependent_pbe0_with_vibrations": 4.623}, "cations": {"Ti": {"anions_around": 5.29, "median_bond_angstrom": 1.913}, "Zr": {"anions_around": 6.667, "median_bond_angstrom": 2.158}}, "largest_force_left_ev_angstrom": 0.04, "structure_from_learned_potential": {"lattice_angstrom": [[10.998, 0.0, 0.0], [0.0, 10.998, 0.0], [0.0, 0.0, 10.998]], "sites_fractional": [["Ti", 0.3444, 0.4216, 0.2181], ["Ti", 0.1395, 0.2309, 0.256], ["O", 0.2081, 0.7824, 0.4912], ["O", 0.748, 0.4621, 0.7094], ["Ti", 0.4159, 0.4745, 0.9116], ["O", 0.8817, 0.6707, 0.4464], ["O", 0.7347, 0.4508, 0.1784], ["Ti", 0.6869, 0.9369, 0.9458], ["O", 0.3364, 0.6125, 0.8961], ["O", 0.4269, 0.0902, 0.083], ["Ti", 0.0957, 0.4695, 0.5866], ["O", 0.9675, 0.5666, 0.673], ["O", 0.7632, 0.6906, 0.6642], ["Zr", 0.9186, 0.7924, 0.3154], ["Ti", 0.5516, 0.667, 0.4187], ["Ti", 0.1466, 0.9705, 0.7638], ["O", 0.6992, 0.0494, 0.0796], ["O", 0.2865, 0.5701, 0.2237], ["O", 0.6404, 0.3243, 0.9667], ["O", 0.4688, 0.2639, 0.485], ["Ti", 0.5982, 0.4025, 0.105], ["O", 0.543, 0.9701, 0.6551], ["O", 0.7972, 0.94, 0.3007], ["O", 0.3094, 0.3637, 0.843], ["O", 0.5296, 0.9523, 0.9051], ["O", 0.3891, 0.6804, 0.4133], ["O", 0.6589, 0.5647, 0.5119], ["O", 0.8366, 0.695, 0.1847], ["Ti", 0.2159, 0.9452, 0.4323], ["O", 0.2014, 0.3461, 0.1302], ["Ti", 0.5126, 0.1321, 0.6006], ["Ti", 0.5513, 0.7168, 0.1013], ["O", 0.6338, 0.1053, 0.4787], ["Ti", 0.6696, 0.9597, 0.4088], ["Ti", 0.9603, 0.1611, 0.8535], ["O", 0.9979, 0.3135, 0.951], ["O", 0.0484, 0.1404, 0.1579], ["O", 0.6759, 0.7962, 0.0253], ["O", 0.1145, 0.8127, 0.8003], ["Ti", 0.4538, 0.8786, 0.7574], ["Ti", 0.1754, 0.6703, 0.8692], ["O", 0.7573, 0.9148, 0.7998], ["O", 0.8341, 0.2694, 0.7995], ["O", 0.5437, 0.4689, 0.799], ["Ti", 0.9632, 0.009, 0.5597], ["O", 0.0221, 0.9264, 0.4233], ["O", 0.9737, 0.0284, 0.7392], ["O", 0.3477, 0.1741, 0.6583], ["O", 0.0829, 0.5333, 0.9051], ["O", 0.207, 0.3219, 0.5629], ["Ti", 0.2255, 0.2691, 0.7372], ["O", 0.1606, 0.7276, 0.0233], ["Ti", 0.5636, 0.0918, 0.1689], ["Ti", 0.2202, 0.6748, 0.3462], ["O", 0.4201, 0.3909, 0.0691], ["O", 0.2093, 0.9669, 0.0535], ["Ti", 0.1416, 0.8431, 0.1408], ["O", 0.6147, 0.8136, 0.484], ["O", 0.8072, 0.9326, 0.5537], ["Ti", 0.8371, 0.5595, 0.5507], ["O", 0.148, 0.9889, 0.6031], ["O", 0.3554, 0.0354, 0.4752], ["O", 0.9439, 0.4309, 0.5048], ["O", 0.4595, 0.5915, 0.6075], ["O", 0.1842, 0.5556, 0.461], ["O", 0.5857, 0.25, 0.2198], ["O", 0.929, 0.1606, 0.5171], ["Ti", 0.3641, 0.9583, 0.004], ["Ti", 0.0873, 0.4197, 0.0345], ["Ti", 0.8862, 0.2772, 0.4056], ["O", 0.1432, 0.1464, 0.8257], ["O", 0.8349, 0.5369, 0.9456], ["O", 0.7304, 0.3495, 0.4329], ["O", 0.5931, 0.2183, 0.7159], ["O", 0.5039, 0.4495, 0.2995], ["O", 0.5853, 0.6972, 0.2614], ["O", 0.3144, 0.9598, 0.8366], ["O", 0.0718, 0.3605, 0.7256], ["O", 0.3023, 0.2942, 0.3254], ["O", 0.8335, 0.1852, 0.2797], ["Ti", 0.8464, 0.5535, 0.1096], ["Ti", 0.2961, 0.2034, 0.4743], ["Ti", 0.5827, 0.3219, 0.3762], ["Zr", 0.8874, 0.0596, 0.1601], ["O", 0.08, 0.7121, 0.265], ["O", 0.8972, 0.0722, 0.9683], ["O", 0.2014, 0.5801, 0.6888], ["O", 0.0295, 0.3199, 0.3274], ["O", 0.5544, 0.5622, 0.0364], ["O", 0.9939, 0.49, 0.1443], ["Ti", 0.7071, 0.8427, 0.6604], ["Ti", 0.671, 0.3331, 0.7999], ["O", 0.4202, 0.8136, 0.0708], ["O", 0.9861, 0.9, 0.1604], ["Ti", 0.6041, 0.5899, 0.6852], ["O", 0.2438, 0.867, 0.2813], ["Ti", 0.3026, 0.6626, 0.5848], ["Zr", 0.9232, 0.4504, 0.8109], ["O", 0.5556, 0.9822, 0.2865], ["O", 0.5678, 0.7496, 0.7524], ["O", 0.3405, 0.7909, 0.6802], ["O", 0.1706, 0.1188, 0.386]]}, "structure_after_r2scan": {"lattice_angstrom": [[11.057, -0.229, -0.105], [-0.229, 10.688, -0.13], [-0.105, -0.13, 11.03]], "sites_fractional": [["Ti", 0.3429, 0.4356, 0.2169], ["Ti", 0.1441, 0.2307, 0.2478], ["O", 0.2393, 0.7953, 0.5115], ["O", 0.7332, 0.4408, 0.6974], ["Ti", 0.4146, 0.4703, 0.9205], ["O", 0.8488, 0.6454, 0.4269], ["O", 0.7457, 0.4575, 0.182], ["Ti", 0.701, 0.9557, 0.93], ["O", 0.3303, 0.6025, 0.9211], ["O", 0.4476, 0.1082, 0.0871], ["Ti", 0.0887, 0.4652, 0.5855], ["O", 0.9505, 0.5547, 0.6613], ["O", 0.7515, 0.6671, 0.6486], ["Zr", 0.9184, 0.7836, 0.3204], ["Ti", 0.5467, 0.6555, 0.3911], ["Ti", 0.1533, 0.9752, 0.7671], ["O", 0.7014, 0.0608, 0.0795], ["O", 0.2871, 0.5875, 0.2282], ["O", 0.6365, 0.3166, 0.9784], ["O", 0.4855, 0.2741, 0.4863], ["Ti", 0.6038, 0.4099, 0.1099], ["O", 0.4931, 0.9551, 0.6497], ["O", 0.8039, 0.9338, 0.2976], ["O", 0.2946, 0.3631, 0.852], ["O", 0.5379, 0.9652, 0.8985], ["O", 0.397, 0.6727, 0.4291], ["O", 0.6215, 0.5366, 0.4997], ["O", 0.8429, 0.7009, 0.1699], ["Ti", 0.2225, 0.9505, 0.4419], ["O", 0.2043, 0.3531, 0.1286], ["Ti", 0.5056, 0.1178, 0.5923], ["Ti", 0.5691, 0.7333, 0.0888], ["O", 0.6416, 0.08, 0.5066], ["Ti", 0.674, 0.9504, 0.4037], ["Ti", 0.9529, 0.1538, 0.8504], ["O", 0.9984, 0.3102, 0.9469], ["O", 0.0438, 0.1428, 0.148], ["O", 0.6929, 0.8112, 0.0061], ["O", 0.1023, 0.8182, 0.8023], ["Ti", 0.4528, 0.8689, 0.7751], ["Ti", 0.1834, 0.6794, 0.8594], ["O", 0.7444, 0.9232, 0.7748], ["O", 0.8257, 0.2575, 0.8042], ["O", 0.5444, 0.4608, 0.8103], ["Ti", 0.9684, 0.003, 0.5568], ["O", 0.0379, 0.9146, 0.4263], ["O", 0.9704, 0.0278, 0.7293], ["O", 0.3421, 0.1911, 0.6566], ["O", 0.0768, 0.5398, 0.8962], ["O", 0.204, 0.3308, 0.5616], ["Ti", 0.2179, 0.2688, 0.7353], ["O", 0.1622, 0.7375, 0.0198], ["Ti", 0.5821, 0.1174, 0.1774], ["Ti", 0.2247, 0.6846, 0.3548], ["O", 0.4237, 0.3942, 0.0757], ["O", 0.2292, 0.977, 0.0856], ["Ti", 0.1452, 0.8407, 0.1476], ["O", 0.6153, 0.8072, 0.4832], ["O", 0.8228, 0.9069, 0.5397], ["Ti", 0.8188, 0.528, 0.5351], ["O", 0.1544, 0.0018, 0.606], ["O", 0.3676, 0.0541, 0.477], ["O", 0.9506, 0.4256, 0.4889], ["O", 0.4321, 0.5585, 0.6322], ["O", 0.1823, 0.5656, 0.4726], ["O", 0.5843, 0.2809, 0.2414], ["O", 0.9308, 0.1519, 0.5011], ["Ti", 0.3716, 0.9715, 0.0124], ["Ti", 0.0945, 0.4254, 0.0226], ["Ti", 0.8915, 0.2731, 0.3951], ["O", 0.1384, 0.1443, 0.833], ["O", 0.825, 0.5253, 0.9368], ["O", 0.7462, 0.361, 0.4384], ["O", 0.5794, 0.202, 0.7276], ["O", 0.5081, 0.4901, 0.297], ["O", 0.5905, 0.7315, 0.2508], ["O", 0.3132, 0.9672, 0.848], ["O", 0.0578, 0.3463, 0.7171], ["O", 0.3076, 0.3171, 0.3304], ["O", 0.8242, 0.1842, 0.2678], ["Ti", 0.8543, 0.5526, 0.099], ["Ti", 0.3024, 0.2226, 0.4753], ["Ti", 0.5864, 0.3713, 0.3974], ["Zr", 0.8844, 0.0501, 0.1544], ["O", 0.0803, 0.7069, 0.2759], ["O", 0.8832, 0.0506, 0.9575], ["O", 0.1849, 0.575, 0.6972], ["O", 0.0348, 0.3162, 0.3183], ["O", 0.5654, 0.5699, 0.0373], ["O", 0.0028, 0.4936, 0.1326], ["Ti", 0.7072, 0.8238, 0.6428], ["Ti", 0.6621, 0.3218, 0.8073], ["O", 0.4345, 0.8211, 0.056], ["O", 0.9945, 0.8986, 0.1669], ["Ti", 0.589, 0.5707, 0.6834], ["O", 0.2521, 0.8613, 0.2957], ["Ti", 0.3001, 0.6528, 0.6007], ["Zr", 0.9176, 0.4451, 0.8044], ["O", 0.5661, 0.9997, 0.2884], ["O", 0.565, 0.7389, 0.7391], ["O", 0.3216, 0.7564, 0.7409], ["O", 0.183, 0.1243, 0.3815]]}, "run_times": ["r²SCAN and HSE06 on the channel's crystal in our DFT code (8 atoms): 26 s on 16 vCPUs (Intel Xeon).", "melt and quench of the insulator on the channel with PET-MAD, 10 runs (221 atoms): 672 to 1,486 s each on 16 vCPUs (AMD EPYC, Intel Xeon).", "r²SCAN relaxation of the stack in our DFT code, 10 runs (221 atoms): 139 to 474 s each on 16 vCPUs (AMD EPYC, Intel Xeon).", "melt, quench and vibrations of the glass with PET-MAD, on its energy's gradient, 6 runs (102 atoms): 3,658 to 3,861 s each on 4 vCPUs (AMD EPYC).", "r²SCAN relaxation of the glass in our DFT code, 6 runs (102 atoms): 208 to 464 s each on 16 vCPUs (AMD EPYC, Intel Xeon).", "levels of the glass in our DFT code, once with HSE06 and twice with dielectric-dependent PBE0, 6 runs (102 atoms): 257 to 1,268 s each on 16 vCPUs (AMD EPYC, Intel Xeon)."]}